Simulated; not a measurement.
{"what": "the Si 2p and O 1s XPS lines at a defect", "defect": "a vacancy of O", "place": "2.1 Å into the amorphous SiO₂ from interface 2, the first interface of SiO₂ with HfO₂", "stack": "HfO₂/SiO₂ on Si(001)", "series": ["XPS lines: the O vacancy in a stack of HfO₂/SiO₂ on Si(001), by its depth at interface 2, the first interface of SiO₂ with HfO₂"], "model": "The clean cell has 289 atoms and is 10.9 × 10.9 Å in the plane. It repeats 16 Å of Si, 6 Å of amorphous SiO₂, 10 Å of amorphous HfO₂ and 6 Å of amorphous SiO₂, with no vacuum. The cell is a periodic stack of 16 Å of Si(001), at its own r²SCAN lattice in the plane, and 10 Å of amorphous HfO₂, of about 9.5 g/cm³, with 6 Å of amorphous SiO₂ between them on each side. The channel's two faces have 24 Si–O and 4 Si–H bonds, and 2 Si–Si between their own atoms. The film has just enough oxygen to close every shell. The learned potentials NEP89 and PET-MAD melted the film and cooled it over about 160 ps, with restraints that kept the faces' chosen bonds, the layers and a small dipole, and kept it from crystallising. It was chosen from several such quenches for a clean gap and a weak field in the channel, in r²SCAN. r²SCAN made and undid 24 defects in it, to let it settle, and relaxed its atoms and its period. A real interface has many local structures, and this is only one model.", "method": "XPS binding energies by ΔSCF in VASP 6.6.1, with plane waves to 420 eV and PAW potentials, in the screened hybrid HSE06, the meta-GGA r²SCAN and the GGA PBEsol, each self-consistent. A binding energy is the total energy with one core electron taken from one atom, less the ground state's, with the atoms held. The valence electrons relax about the hole. The hole is spherical and has no spin, and the other core electrons are frozen, so there are no multiplets, spin–orbit splittings, satellites or widths. The structures were relaxed beforehand in our DFT code's HSE06. The runs have the one k-point (¼, ¼, ¼). The electron leaves the cell, and the hole's periodic images are removed by this study's own solution of Komsa and Pasquarello's model, with the layers' calculated optical permittivities. That leaves a lone hole at its nearest interface, with the thick layer on each side going on for ever, and with any layer of under 8.5 Å between them as it is. No layer has free carriers. The defect has the lowest form that a search found near its site, from starts that were built by rule or proposed by learned potentials. It's named as it was built, and its bonds show what it became. Only a few of the added and near atoms have a hole. Most near ones were picked for a bond to an added atom or for the largest change of their potential in our DFT code, so they aren't typical. Each charge has the spin that a search for lower electronic states found in our DFT code, and keeps it with the hole. Of the charges that stayed at the defect, those given are up to three that HSE06 has lowest as the Fermi level crosses the gap of Si, with the one at its top, and the neutral one of a bare O vacancy. None under −4 was tried, and those over +4 only for some impurities and added protons. The defect's own images are removed by that model too, with static permittivities, and its cell is lined up with the clean stack at the far atoms. The PAW files are H, Hf_sv_GW, O and Si_GW. VASP's warning from BRMIX comes once, as a charged cell's run starts from neutral atoms' densities, and is harmless there. Where mixing didn't settle, a run went on by direct minimisation, and any error from FEXCP is that first try's.", "known_errors": "Against measurements, this study's HSE06 values (r²SCAN's at metals) were off on average by 0.32 eV (28.4%) in 55 shifts of atoms at interfaces or defects (with the right sign in 50 of the 51 of 0.3 eV or more), 0.33 eV (12.1%) in 16 shifts between layers (with the right sign in 16 of the 16 of 0.3 eV or more) and 0.42 eV (42% of a typical shift of 1 eV) in 38 lines counted from another element's or from a metal's Fermi level. Our marks are 25% with nine right signs in ten for each of the first two groups, and 0.5 eV for the third. By those, the first misses. Without GeO₂'s values, whose miss led us to change Ge's PAW file, the first group was 0.29 eV (26.6%) off, and the first misses. 49 more measured values have no calculated one. A measured peak's assignment to a bonding is itself often inferred, and some were measured on another shell, as Ga's and Ge's 3d. Of the shifts in the first two groups, Si's 36 were 0.20 eV (10.8%) off; O's 12 were 0.50 eV (32.1%) off. As a test of the frozen core, HSE06's shifts between gas molecules were set against all-electron ΔSCF in PySCF: Si 2p was, on average over 5 shifts, 0.26 eV (12%) too large; O 1s was, on average over 15 shifts, 0.02 eV (1%) off. In r²SCAN, a cell of twice the area moved six shifts in three clean stacks by up to 0.04 eV (4% of a shift of 1 eV), and a 4 × 4 mesh of k-points by up to 0.01. A shift between two layers includes this model's interface dipole. Its error can only be judged from the band offsets, which have the functional's own error too. In our DFT code's HSE06 its barrier for holes from Si into amorphous SiO₂, as a mean over its interfaces, is 0.61 eV (14%) under the median of 4 laboratories' measurements. In our DFT code's HSE06 its barrier for holes from amorphous HfO₂ into amorphous SiO₂, as a mean over its interfaces, is 0.54 eV (53%) under the median of 2 laboratories' measurements. Over this study's defects the size checks average 0.02, 0.03 and 0.07 eV at charges 0, ±1 and ±2 (about 9, 3 and 6% of the initial-state changes), though far-reaching forms have none. At ±3 and ±4, where few have one, the correction for the defect's images averages 0.4 eV (25%). No higher charge has one, so those are the least sure. ", "notes": ["A hole and its periodic images can pull an empty level under the filled ones, and the lowest state then has electrons in that level, which sudden photoemission need not put there. Where that happened or was likely, or the run didn't settle, the value is instead that of the state which direct minimisation reaches from the ground state's orbitals, with no empty bands, of which VASP warns. That is so in PBEsol for O212 in the clean stack and O142 in the clean stack, and in r²SCAN and PBEsol for O247 in the clean stack.", "No value is given where the far atoms' levels don't move as a lone hole would move them, so that its images can't be removed. That is so in PBEsol for Si189 in charge 0."], "conventions": "A shift is positive where the binding energy is higher, and counts from a layer's mean line in the clean stack: Si 2p from that of the Si and O 1s from that of the amorphous SiO₂ between interfaces 1 and 2. A mean line is that of the layer's regular inner atoms, with their mean initial state and the mean screening of up to three of them. A shift's initial-state part is that of the core's Kohn–Sham level in the ground state, and its final-state part is the rest, which comes from how the hole is screened. Each binding energy is calculated as a difference from the same line in a gas, and put on an absolute scale by the measured Si 2p at 107.3 eV in SiH₄ (as given in Ozaki, arXiv:1607.05544, 2016) and O 1s at 539.9 eV in H₂O (as given in Huang, J. Chem. Theory Comput., 20, 7990, 2024). A shift uses no measured value. The valence edge of Si is its bulk's, at the layer's middle in the clean stack, in each functional's own bands, and a crystal's includes spin–orbit coupling. Its distance from this cell's last filled level is our DFT code's, with r²SCAN's for PBEsol. A measurement from the Fermi level is higher by that level's height over the edge. An IAO charge is an atom's charge in our DFT code's intrinsic atomic orbitals, in HSE06, without the hole. Atoms keep their numbers in the clean stack. A depth counts from the plane that divides two layers, which an interface's own atoms can lie on either side of. Interface 1 is the upper (001) face of Si under SiO₂. Interface 2 is the first interface of SiO₂ with HfO₂. Interface 3 is the second interface of SiO₂ with HfO₂. Interface 4 is the lower (001) face of Si under SiO₂. Added atoms follow the last. A change is an atom's binding energy with the defect, less its own in the clean stack. Places in Å count from the defect's centre, with z across the layers. A size check is what a cell of twice the area, relaxed again, would add to a line's initial-state part, going by the potential at that atom in our DFT code's HSE06. The values don't include it.", "mean_lines_of_the_clean_stack": [{"line": "Si 2p", "layer": "Si", "inner_atoms": 64, "of_which_a_hole_counts_in_the_mean": 1, "shift_eV": "the zero", "Si 2p binding energy from the valence edge of Si, eV": {"HSE06": 99.13, "r²SCAN": 99.28, "PBEsol": 99.59}, "standard_deviation_of_their_initial_state_shifts_in_PBEsol_eV": 0.07, "slope_of_the_layer's_initial_state_shifts_along_z_in_PBEsol_eV_per_nm": 0.03, "part of the line that is screening by the other layers, in the continuum model, eV": 0.02}, {"line": "Si 2p", "layer": "amorphous SiO₂ between interfaces 1 and 2", "inner_atoms": 9, "of_which_a_hole_counts_in_the_mean": 3, "shift_eV": {"HSE06": 3.74, "r²SCAN": 3.83, "PBEsol": 3.45}, "Si 2p binding energy from the valence edge of Si, eV": {"HSE06": 102.87, "r²SCAN": 103.11, "PBEsol": 103.04}, "standard_deviation_of_their_initial_state_shifts_in_PBEsol_eV": 0.21, "slope_of_the_layer's_initial_state_shifts_along_z_in_PBEsol_eV_per_nm": -0.34, "part of the line that is screening by the other layers, in the continuum model, eV": -0.54}, {"line": "O 1s", "layer": "amorphous SiO₂ between interfaces 1 and 2", "inner_atoms": 14, "of_which_a_hole_counts_in_the_mean": 3, "shift_eV": "the zero", "O 1s binding energy from the valence edge of Si, eV": {"HSE06": 531.96, "r²SCAN": 532.28, "PBEsol": 532.44}, "standard_deviation_of_their_initial_state_shifts_in_PBEsol_eV": 0.16, "slope_of_the_layer's_initial_state_shifts_along_z_in_PBEsol_eV_per_nm": -0.34, "part of the line that is screening by the other layers, in the continuum model, eV": -0.54}, {"line": "O 1s", "layer": "amorphous HfO₂", "inner_atoms": 27, "of_which_a_hole_counts_in_the_mean": 3, "shift_eV": {"HSE06": -1.33, "r²SCAN": -1.4, "PBEsol": -1.32}, "O 1s binding energy from the valence edge of Si, eV": {"HSE06": 530.63, "r²SCAN": 530.88, "PBEsol": 531.12}, "standard_deviation_of_their_initial_state_shifts_in_PBEsol_eV": 0.23, "slope_of_the_layer's_initial_state_shifts_along_z_in_PBEsol_eV_per_nm": 0.02, "part of the line that is screening by the other layers, in the continuum model, eV": 0.01}, {"line": "Si 2p", "layer": "amorphous SiO₂ between interfaces 3 and 4", "inner_atoms": 8, "of_which_a_hole_counts_in_the_mean": 3, "shift_eV": {"HSE06": 3.92, "r²SCAN": 4.01, "PBEsol": 3.61}, "Si 2p binding energy from the valence edge of Si, eV": {"HSE06": 103.06, "r²SCAN": 103.29, "PBEsol": 103.2}, "standard_deviation_of_their_initial_state_shifts_in_PBEsol_eV": 0.54, "slope_of_the_layer's_initial_state_shifts_along_z_in_PBEsol_eV_per_nm": -0.11, "part of the line that is screening by the other layers, in the continuum model, eV": -0.56}, {"line": "O 1s", "layer": "amorphous SiO₂ between interfaces 3 and 4", "inner_atoms": 16, "of_which_a_hole_counts_in_the_mean": 3, "shift_eV": {"HSE06": 0.06, "r²SCAN": 0.05, "PBEsol": 0.03}, "O 1s binding energy from the valence edge of Si, eV": {"HSE06": 532.02, "r²SCAN": 532.33, "PBEsol": 532.47}, "standard_deviation_of_their_initial_state_shifts_in_PBEsol_eV": 0.33, "slope_of_the_layer's_initial_state_shifts_along_z_in_PBEsol_eV_per_nm": -0.11, "part of the line that is screening by the other layers, in the continuum model, eV": -0.53}], "the_same_atoms_in_the_clean_stack": [{"atom": "Si189", "place": "1.0 Å into the amorphous SiO₂ from interface 2", "bonds_angstrom": {"O156": 1.595, "O262": 1.602, "O121": 1.621, "O259": 1.658}, "iao_charge": 1.79, "Si 2p shift, eV": {"HSE06": 3.67, "r²SCAN": 3.74, "PBEsol": 3.37}, "parts_of_PBEsol's_shift_eV": {"initial_state": 1.39, "final_state": 1.98}}, {"atom": "Si254", "place": "2.5 Å into the amorphous SiO₂ from interface 2", "bonds_angstrom": {"O120": 1.603, "O241": 1.61, "O214": 1.621, "O156": 1.628}, "iao_charge": 1.83, "Si 2p shift, eV": {"HSE06": 3.59, "r²SCAN": 3.69, "PBEsol": 3.32}, "parts_of_PBEsol's_shift_eV": {"initial_state": 1.26, "final_state": 2.06}}, {"atom": "O259", "place": "0.1 Å into the amorphous SiO₂ from interface 2", "bonds_angstrom": {"Si189": 1.658, "Hf260": 2.078, "Hf253": 2.266}, "bond_angles_degrees": [96, 116, 147], "iao_charge": -0.85, "O 1s shift, eV": {"HSE06": -0.21, "r²SCAN": -0.27, "PBEsol": -0.25}, "parts_of_PBEsol's_shift_eV": {"initial_state": 0.38, "final_state": -0.63}}], "with_the_defect": [{"charge": "0", "net_spin_moment_mu_B": 0, "Fermi levels at which our DFT code's HSE06 has it lowest of the charges that stayed at the defect, in eV over the valence edge of Si where that layer comes nearest, in a gap of 1.13 eV": [0.0, 1.13], "place": "2.1 Å into the amorphous SiO₂ from interface 2", "new_bonds_angstrom": {"Si189–Si254": 2.38}, "atoms_with_a_hole": [{"atom": "Si189", "which": "1.3 Å from the defect's centre", "place": "1.1 Å into the amorphous SiO₂ from interface 2", "bonds_angstrom": {"O262": 1.623, "O121": 1.642, "O259": 1.687, "Si254": 2.384}, "iao_charge": 1.29, "Si 2p shift, eV": {"HSE06": 3.0, "r²SCAN": 3.02}, "change_eV": {"HSE06": -0.67, "r²SCAN": -0.72}, "size_check_eV": 0.0}, {"atom": "Si254", "which": "1.3 Å from the defect's centre", "place": "2.3 Å into the amorphous SiO₂ from interface 2", "bonds_angstrom": {"O120": 1.61, "O241": 1.62, "O214": 1.631, "Si189": 2.384}, "iao_charge": 1.43, "Si 2p shift, eV": {"HSE06": 3.0, "r²SCAN": 3.04, "PBEsol": 2.76}, "parts_of_PBEsol's_shift_eV": {"initial_state": 1.11, "final_state": 1.65}, "change_eV": {"HSE06": -0.59, "r²SCAN": -0.64, "PBEsol": -0.56}, "parts_of_PBEsol's_change_eV": {"initial_state": -0.15, "final_state": -0.41}, "size_check_eV": 0.0}, {"atom": "O259", "which": "2.5 Å from the defect's centre", "place": "0.2 Å into the amorphous SiO₂ from interface 2", "bonds_angstrom": {"Si189": 1.687, "Hf260": 2.077, "Hf253": 2.306}, "bond_angles_degrees": [96, 113, 151], "iao_charge": -0.84, "O 1s shift, eV": {"HSE06": -0.47, "r²SCAN": -0.53, "PBEsol": -0.51}, "parts_of_PBEsol's_shift_eV": {"initial_state": 0.33, "final_state": -0.84}, "change_eV": {"HSE06": -0.26, "r²SCAN": -0.26, "PBEsol": -0.25}, "parts_of_PBEsol's_change_eV": {"initial_state": -0.05, "final_state": -0.2}, "size_check_eV": 0.0}], "near_atoms_angstrom": {"Si254": [1.23, -0.47, -0.18], "Si189": [-0.8, -0.25, 1.05], "O120": [1.69, 0.76, -1.11], "O262": [-2.08, -0.93, 0.31], "O214": [1.16, -1.79, -1.14], "O259": [-1.22, 1.15, 1.89], "O241": [2.3, -0.67, 1.01], "O121": [-0.4, -1.03, 2.44], "Si119": [1.9, 2.15, -1.88], "O272": [0.43, 2.87, -1.89], "O237": [-2.27, 2.24, -1.41], "O221": [-0.77, 3.55, 0.28], "Si275": [0.61, -2.73, -2.34], "Si217": [-1.03, 3.31, -1.29], "O132": [2.35, 1.89, 2.3], "O163": [-1.03, -3.24, 1.68], "Si138": [-3.71, -0.77, 0.33]}, "PBEsol's initial-state changes of the near atoms' lines, with no hole, eV": {"Si254 2p": -0.15, "Si189 2p": -0.2, "O120 1s": 0.11, "O262 1s": 0.06, "O214 1s": 0.05, "O259 1s": -0.05, "O241 1s": 0.01, "O121 1s": -0.06, "Si119 2p": 0.08, "O272 1s": -0.05, "O237 1s": 0.04, "O221 1s": 0.01, "Si275 2p": 0.02, "Si217 2p": -0.06, "O132 1s": 0.0, "O163 1s": 0.0, "Si138 2p": 0.04}}], "agreement_of_the_functionals_on_the_changes": {"margin": 0.1, "all methods": {"on_each_atom's_sign": {"agree": 3, "disagree": 0}, "on_each_pair's_order": {"agree": 2, "disagree": 0, "too_close_to_tell": 1}}, "r²SCAN against HSE06": {"on_each_atom's_sign": {"agree": 3, "disagree": 0}, "on_each_pair's_order": {"agree": 2, "disagree": 0, "too_close_to_tell": 1}, "mean_difference": -0.0333, "mean_absolute_difference_as_percent_of_the_mean_size": 6.6, "mean_absolute_difference_in_changes_between_atoms_as_percent_of_their_mean_size": 12.2}, "PBEsol against HSE06": {"on_each_atom's_sign": {"agree": 2, "disagree": 0}, "on_each_pair's_order": {"agree": 1, "disagree": 0}, "mean_difference": 0.02, "mean_absolute_difference_as_percent_of_the_mean_size": 4.7, "mean_absolute_difference_in_changes_between_atoms_as_percent_of_their_mean_size": 6.1}}, "median minutes for one hole on 32 CPUs, with each functional starting from the last one's orbitals": {"PBEsol": 8.9, "r²SCAN": 9.9, "HSE06": 67.1}, "run_times": ["single points of the ground state in VASP, in PBEsol, then r²SCAN, then HSE06, 2 runs (288 to 289 atoms): 4,822 to 7,162 s each on 32 vCPUs (AMD EPYC).", "single points with a core hole in VASP, in PBEsol, then r²SCAN, then HSE06, 21 runs (288 to 289 atoms): 3,067 to 15,198 s each on 32 vCPUs (AMD EPYC, Intel Xeon).", "single points with a core hole and no empty bands in VASP, from PBEsol's ground state, in PBEsol, 2 runs (289 atoms): 445 to 463 s each on 32 vCPUs (AMD EPYC).", "single points with a core hole and no empty bands in VASP, from PBEsol's ground state, in PBEsol, then r²SCAN (289 atoms): 1,082 s on 32 vCPUs (AMD EPYC)."]}